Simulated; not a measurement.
{"formula": "TiNi2Al3", "space_group": "P4/mmm", "property": "Bader charges", "method": {"name": "r²SCAN, with Bader's analysis of the density", "program": "our DFT code", "known_error": "In our tests on over 100 crystals, our DFT code's and VASP's mean charges of an element differed by 0.01 e in the median, and by about 0.3 e at most, in perchlorates, where our DFT code's match a calculation with all the electrons."}, "notes": ["Sites are numbered by element in the order of the structure's list, and are given only where an element's atoms differ by 0.05 e or more.", "A Bader charge is not an oxidation state: in a salt it's usually smaller, and in an alloy it also counts how the atoms share the space.", "Our own script averages the atoms' charges, and gives any maximum of the density on a bond between two like atoms of a non-metal or metalloid to those atoms.", "Electrons between the atoms, as in an electride, count as an atom's unless the density has a maximum there."], "caution": "The crystal's structure or ground state is in some doubt; see the notes after the results.", "values": {"mean_charges_e": {"Ti": 0.75, "Ni": -1.99, "Al": 1.07}, "charges_of_unlike_sites_e": {"Al1": 1.9, "Al2": 0.66}, "mean_basin_volumes_Å3": {"Ti": 13.0, "Ni": 18.4, "Al": 9.7}}, "structure": {"cell": {"a": 2.853, "c": 9.694}, "sites": [["Ti", "1a", 0, 0, 0], ["Ni", "2g", 0, 0, 0.3525], ["Al", "1d", 0.5, 0.5, 0.5], ["Al", "2h", 0.5, 0.5, 0.2034]], "relaxed_in": "r²SCAN", "starting_structure": "a calculated one from the Alexandria database"}, "ground_state": {"method": "r²SCAN", "program": "our DFT code", "energy_above_hull_meV_per_atom": 17, "magnetic_order": "antiferromagnetic", "kind_of_order_is_decided_in_this_method": false}, "notes_on_the_results": {"notes": ["The remaining notes are on the crystal's structure and ground state.", "The magnetic order is undecided, since the lowest states are too close to rank with confidence. Only some starts reach its moments, and DFT often gives such a metal moments that the real one lacks, so this one's may not be real."]}, "run_times": {"this_property": ["Our DFT code, r²SCAN single point with Bader charges (12 atoms, 576 k-points, spin-polarised): 27 s on 16 vCPUs (AMD EPYC)."]}}